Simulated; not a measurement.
{"formula": "VAs", "space_group": "Cmcm", "property": "plasma frequency and Fermi velocity", "method": {"name": "r²SCAN", "program": "The DFT code and BoltzTraP2 26.3.1", "known_error": "In our tests on 28 metals, its plasma frequencies missed the measured ones by 13% in the median and were mostly too high, most of all in the magnets Fe and FeSn, at 1.7 and 2.6 times the measured."}, "notes": ["BoltzTraP2 interpolated the bands from 1728 irreducible k-points. The sums over the Fermi surface are at 300 K, without spin–orbit coupling. The plasma frequency is Drude's, unscreened. All electrons are taken to have one mean free path λ, which isn't calculated. Correlations that make electrons heavier are left out.", "These are the figures of the magnetic order that is given, and can change much with that order.", "The remaining notes are on the crystal's structure and ground state.", "A non-collinear magnetic order, of which none was calculated, may be lower.", "r²SCAN can give a metal moments that are too large, or that the real one lacks, and can choose the wrong order.", "r²SCAN's large moments on V made several metals' volumes over 5% too large in our tests."], "caution": "The crystal's structure or ground state is in some doubt; see the notes after the results.", "structure": {"cell": {"a": 3.453, "b": 6.127, "c": 6.186}, "sites": [["V", "4a", 0, 0, 0], ["As", "4c", 0, 0.3328, 0.25]], "relaxed_in": "r²SCAN", "starting_structure": "a calculated one from the Materials Project"}, "values": {"plasma_frequency_eV": 2.14, "rms_fermi_velocity_1e5_m_per_s": 3.08, "resistivity_times_mean_free_path_1e-16_ohm_m2": 35.5, "lowest_plasma_frequency_eV": 1.75, "highest_plasma_frequency_eV": 2.64, "resistivity_times_mean_free_path_along_best_axis_1e-16_ohm_m2": 24.7, "resistivity_times_mean_free_path_along_worst_axis_1e-16_ohm_m2": 47.9}, "ground_state": {"method": "r²SCAN", "program": "dft", "energy_above_hull_meV_per_atom": 0, "magnetic_order": "antiferromagnetic"}, "notes_on_the_results": {"notes": ["The plasma frequency is 2.64 eV along c, 1.91 along a and 1.75 along b, with a root mean square of 2.14.", "The resistivity times λ is 24.7 × 10⁻¹⁶ Ω m² along c, 43.3 along a and 47.9 along b, with a harmonic mean of 35.5.", "The remaining notes are on the crystal's structure and ground state.", "The crystal's relaxation moved far from the starting structure.", "The crystal's relaxation began in space group Pnma with 8 atoms in the primitive cell, and ended within 0.03 Å of the higher symmetry of space group Cmcm."]}, "run_times": {"this_property": ["r²SCAN single point with band energies, 8 runs (8 atoms, 648 k-points, spin-polarised): from 20 s (bands at 116 k-points) to 2.1 min (bands at 864 k-points) on 16 vCPUs, summing to 6.9 min.", "BoltzTraP2, band interpolation and Boltzmann transport, 4 runs (8 atoms, 8 bands): from 4 s (116 irreducible k-points) to 20 s (1,728 irreducible k-points) on 4 vCPUs (AMD EPYC), summing to 33 s.", "Together these used 1.9 vCPU-hours."]}}